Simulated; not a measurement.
{"formula": "Ba2BiSbO6", "space_group": "C2/m", "property": "point defect", "of": {"defect": "La on Ba's site"}, "method": {"name": "r²SCAN supercell at one k-point, searched from several starting structures in PBEsol, relaxed in VASP, given its energies by single points in our DFT code, corrected for its size, and set against HSE06's band edges", "program": "VASP 6.6.1 for the supercells' structures, with our DFT code for their energies, our DFT code for the band edges and the permittivity, and pydefect 0.10.1 for the correction", "known_error": "Twenty donors' levels were 0.15 eV from measured ones on average, but the seven deeper than 0.1 eV were 0.4 off and the worst 1.4; formation energies were 0.5 eV off for Schottky and Frenkel pairs, nearly all in halides, and a like calculation of neutral oxygen vacancies was 0.8 eV off. All those tests but the oxygen vacancies' had VASP's energies for the supercells, and not our DFT code's. The cells weren't relaxed again in our DFT code, which would usually change the energies only slightly."}, "notes": ["Charges from +1 to −1 were calculated, in a supercell of 60 atoms whose images lie 10.5 Å apart. There, at one mean-value k-point, away from Γ, VASP relaxed eleven defect structures with PBEsol, and then, with r²SCAN, the best at each charge that the defect held. A relaxation stops, often at its first step in the second functional, once it is predicted to gain under 4 meV more in the first or 8 meV in the second, and that gain is counted. One that runs out of steps may have up to 50 meV left. The size correction (after Kumagai and Oba) uses a static permittivity of 28 to 32 by axis.", "Where La has a partly filled d or f shell, its levels are less sure, since r²SCAN misplaces such a shell.", "This La has its usual valence at a charge of +1, so at −1 the last electrons may be trapped on the host's atoms beside it. Only the nearest neighbours are listed, so longer bonds may be left out. In such a compound of Bi, HSE06's gap may be too wide as well as too narrow, and the levels' depths err with it. The edges' error also passes into the formation energies of charged states, and of those with a shallow or localised carrier.", "The remaining notes are on the crystal's structure and ground state.", "With spin–orbit coupling a gap in r²SCAN is usually too narrow, so it needn't be nearer the real one than the gap without."], "values": {"host_band_gap_eV": 2.81, "stable_charges": [1, -1], "transition_levels": [{"charges": "+1/-1", "above_valence_band_eV": 2.52, "below_conduction_band_eV": 0.29}], "formation_energy_with_fermi_level_at_valence_band_top_eV": {"+1": -0.61, "-1": 4.43}, "formation_energy_with_fermi_level_in_mid_gap_eV": 0.8, "growth_for_these_energies": {"favours_the_defect": "most", "chemical_potentials_from_elements_at_0_K_eV": {"La": -6.27, "Ba": -4.32}, "in_equilibrium_with": ["elemental Bi", "solid BaSb₂O₆ from the Materials Project", "solid La₃Bi₅O₁₂ (structure by analogy)", "solid La₃SbO₇ from the Materials Project"]}}, "structure": {"cell": {"a": 10.465, "b": 6.041, "c": 6.094, "beta": 125.32}, "sites": [["Ba", "4i", 0.2489, 0, 0.7459], ["Bi", "2a", 0, 0, 0], ["Sb", "2d", 0, 0.5, 0.5], ["O", "4i", 0.2692, 0, 0.2141], ["O", "8j", 0.0294, 0.2666, 0.2999]], "relaxed_in": "r²SCAN", "starting_structure": "a measured one from the Crystallography Open Database"}, "ground_state": {"method": "r²SCAN", "program": "our DFT code", "energy_above_hull_meV_per_atom": 0, "magnetic_order": "none"}, "notes_on_the_results": {"notes": ["Aligned by the mean electrostatic potential, HSE06's valence-band top lies 0.41 eV below r²SCAN's, and its conduction-band bottom 0.14 eV above r²SCAN's, whose gap is 2.25 eV with the supercell's settings. These values leave out spin–orbit coupling, which narrows the ground state's gap by 0.26 eV. Unless it is said below, a deep level stays put while those edges move, so its depth changes by that edge's shift.", "The formation energies and levels are from single points in our DFT code with r²SCAN, at the same k-point, on the structures that VASP relaxed: the perfect cell's and the defect's at charges of +1, 0 and −1. The elements' energies are our DFT code's too, as the chemical potentials are. The structures, the spins and the orbitals that decide which states count are VASP's. So are r²SCAN's own gap and band edges above.", "The level (+1/−1) takes more than one electron at once (negative U), and there the charge 0 lies 0.28 eV higher by a hydrogen-like estimate.", "At a charge of +1, it has 11 O at 2.52 to 3.32 Å, where Ba had 11 O at 2.74 to 3.25 Å. At a charge of −1, it has 10 O at 2.40 to 3.40 Å, where Ba had 11 O at 2.74 to 3.25 Å (of which 1 O is now 3.45 Å away).", "O₂ is taken as no richer than at 1000 K and 1 bar, and all else is at 0 K. With the Fermi level less than 0.61 eV above the valence-band top its energy is below zero, so it would form until it had pushed the Fermi level back.", "The remaining notes are on the crystal's structure and ground state.", "Without spin–orbit coupling, a wide gap in r²SCAN of an oxide of Bi is typically within about 10% of the measured edge of absorption."]}, "run_times": {"this_property": ["Our DFT code, r²SCAN single point, 5 runs: from 8 s (10 atoms, 4×4×4 k-mesh) to 1.7 min (60 atoms, 1 k-point, spin-polarised) on 4 vCPUs, summing to 3.5 min.", "Our DFT code, HSE06 single point with band energies (10 atoms, 4×4×4 k-mesh, bands at 3 k-points): 40 s on 16 vCPUs (AMD EPYC).", "Our DFT code, r²SCAN single point with band energies (10 atoms, 5×5×5 k-mesh, bands at 4 k-points): 10 s on 4 vCPUs (AMD EPYC).", "Our DFT code, r²SCAN DFPT Γ-point phonons, permittivity and Born charges with their ground state (10 atoms, 4×4×4 k-mesh, further k-points of its own for the field's response): 22 s on 16 vCPUs (AMD EPYC).", "pydefect, finite-size charge corrections, 11 runs: 2 to 4 s each on 4 vCPUs, summing to 24 s.", "Its runs, timed or not, include those on the perfect crystal, and any on an element, but not those behind its hull of competing phases."]}}